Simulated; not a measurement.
{"formula": "C30H24Cl2N8O2", "space_group": "P-1", "property": "orbital make-up of the electronic states", "method": {"name": "r²SCAN+rVV10, with Löwdin's projections of the states", "program": "our DFT code", "known_error": "In our tests on 61 crystals, our DFT code and VASP agreed within 0.05 eV on a centre and 1 point on a share nine times in ten, but another choice of orbitals often changes a share by 10 to 60% of itself, and typically moves a centre by 0.1 eV, or by 0.3 for an early metal's d and 0.7 for a metal's p."}, "notes": ["Our DFT code projects the states on free atoms' orbitals, made orthogonal by Löwdin's method, and our own script averages over energy, so counts and shares are approximate.", "A shell's centre is the mean energy of the middle 80% of its filled states, over all its element's atoms, and its marks are the means around their 10% and 90% points. Its count includes its share of the bonds, so a formally empty shell has one too.", "What a shell has below the lowest energy that is counted, as in the 2s bands of N, O and F, is left out, so its count can be short.", "Energies are from the valence-band top, and states are counted down to −12 eV. A shell may have gaps between its marks, so its centre is a mean and needn't be a level. Weight in a distant band can pull a mark far out, and the centre too.", "The shares of the highest filled and the lowest empty state are means over any states that are degenerate with them. Those within 0.3 eV can differ, since a flatter band nearby can outweigh that state.", "The rest of the states lies in shells that aren't named, such as most elements' outer s, or in no orbital, as between the atoms.", "The remaining notes are on the crystal's structure and ground state.", "In a crystal of molecules, the gap in r²SCAN+rVV10 was typically 35 to 45% narrower than by G₀W₀ in our tests."], "structure": {"cell": {"a": 5.81, "b": 7.243, "c": 16.604, "alpha": 86.05, "beta": 89.55, "gamma": 73.82}, "sites": [["C", "2i", 0.033, 0.0918, 0.155], ["C", "2i", 0.0375, 0.5956, 0.7805], ["C", "2i", 0.081, 0.0772, 0.6717], ["C", "2i", 0.093, 0.7913, 0.0946], ["C", "2i", 0.0815, 0.8395, 0.5999], ["C", "2i", 0.1183, 0.2189, 0.2049], ["C", "2i", 0.1433, 0.0362, 0.4067], ["C", "2i", 0.1412, 0.1544, 0.9352], ["C", "2i", 0.1829, 0.9096, 0.1396], ["C", "2i", 0.2011, 0.8503, 0.8755], ["C", "2i", 0.2866, 0.9734, 0.9198], ["C", "2i", 0.3176, 0.466, 0.4548], ["C", "2i", 0.3453, 0.7206, 0.3475], ["C", "2i", 0.3872, 0.3633, 0.5286], ["C", "2i", 0.4296, 0.6037, 0.4256], ["H", "2i", 0.1298, 0.1713, 0.712], ["H", "2i", 0.1529, 0.7043, 0.573], ["H", "2i", 0.2054, 0.2531, 0.969], ["H", "2i", 0.1767, 0.4389, 0.419], ["H", "2i", 0.303, 0.0409, 0.438], ["H", "2i", 0.288, 0.6342, 0.3047], ["H", "2i", 0.3176, 0.7102, 0.8632], ["H", "2i", 0.2978, 0.2573, 0.5514], ["H", "2i", 0.3653, 0.8624, 0.1627], ["H", "2i", 0.4701, 0.9277, 0.942], ["H", "2i", 0.4871, 0.7741, 0.3198], ["H", "2i", 0.4536, 0.7898, 0.6888], ["O", "2i", 0.3859, 0.2897, 0.2826], ["N", "2i", 0.1406, 0.8862, 0.3608], ["N", "2i", 0.1641, 0.4474, 0.7666], ["N", "2i", 0.2203, 0.9116, 0.6488], ["N", "2i", 0.329, 0.1599, 0.2388], ["Cl", "2i", 0.2808, 0.5679, 0.0735]], "relaxed_in": "r²SCAN+rVV10", "starting_structure": "a measured one from the Crystallography Open Database"}, "values": {"filled_shells": {"C 2p": {"electrons_per_atom": 2.8, "centre_eV": -4.94, "lower_mark_eV": -9.7, "upper_mark_eV": -0.9}, "H 1s": {"electrons_per_atom": 0.7, "centre_eV": -6.05, "lower_mark_eV": -9.8, "upper_mark_eV": -3.3}, "O 2p": {"electrons_per_atom": 4.5, "centre_eV": -4.46, "lower_mark_eV": -8.6, "upper_mark_eV": -0.5}, "N 2p": {"electrons_per_atom": 3.3, "centre_eV": -4.13, "lower_mark_eV": -8.7, "upper_mark_eV": -1.2}, "Cl 3p": {"electrons_per_atom": 5.1, "centre_eV": -3.14, "lower_mark_eV": -6.4, "upper_mark_eV": -1.4}}, "shares_within_0.3_eV_of_the_valence_band_top_percent": {"C 2p": 70, "O 2p": 14, "N 2p": 12, "Cl 3p": 2, "the rest": 1}, "shares_within_0.3_eV_of_the_conduction_band_bottom_percent": {"N 2p": 44, "C 2p": 43, "O 2p": 9, "the rest": 3}, "shares_of_the_highest_filled_state_percent": {"C 2p": 74, "N 2p": 13, "O 2p": 11, "Cl 3p": 1, "the rest": 1}, "shares_of_the_lowest_empty_state_percent": {"N 2p": 44, "C 2p": 43, "O 2p": 10, "the rest": 3}}, "ground_state": {"method": "r²SCAN+rVV10", "program": "our DFT code", "energy_above_hull_meV_per_atom": 328, "magnetic_order": "none"}, "run_times": {"this_property": ["Our DFT code, r²SCAN+rVV10 single point with density of states (66 atoms, 60 k-points, 320-point k-mesh for the density of states): 12 min on 16 vCPUs (Intel Xeon)."]}}